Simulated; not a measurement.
{"formula": "Ba3Nb6Si4O26", "space_group": "P-62m", "property": "relaxed structure and formation energy", "method": {"name": "r²SCAN", "program": "dft", "known_error": "On oxides and halides in our tests, it missed measured formation enthalpies by 0.07 eV per atom and volumes by 1% on average. Its competing phases and elements may have used any of our builds. Put on one zero, their energies agreed within 0.13 meV per atom in nine of ten, but about one magnetic run in fifty ended in another state."}, "notes": ["The hull is built from a list of measured and predicted phases of these elements, in the same method. Most of those were relaxed by a learned potential and then loosely by DFT, which in a few left the potential's cell as it was.", "In our tests the cohesive energies of 22 transition metals missed by 0.4 eV per atom on average, and a compound carries its elements' errors in proportion.", "A label such as O1 counts that element's sites, in the structure's order.", "The formation energy is relative to bcc Ba, bcc Nb, diamond Si and O₂ molecules.", "Our list of phases has no other structure of this formula, so none was compared.", "The gap in r²SCAN is typically 20 to 30% too narrow, by our tests."], "caution": "Some of these results are doubtful; see the notes after them.", "structure": {"cell": {"a": 9.05, "c": 7.713}, "sites": [["Ba", "3f", 0.3978, 0, 0], ["Nb", "6i", 0.7619, 0, 0.2565], ["Si", "4h", "1/3", "2/3", 0.2924], ["O", "2d", "1/3", "2/3", 0.5], ["O", "3f", 0.7746, 0, 0], ["O", "3g", 0.7156, 0, 0.5], ["O", "6i", 0.1772, 0, 0.2703], ["O", "12l", 0.1837, 0.696, 0.2138]], "relaxed_in": "r²SCAN", "before_relaxation": {"source": "a measured one from the Crystallography Open Database", "space_group": "P-62m", "cell": {"a": 8.981, "c": 7.84}, "sites": [["Ba", "3f", 0.407, 0, 0], ["Nb", "6i", 0.762, 0, 0.261], ["Si", "4h", "1/3", "2/3", 0.297], ["O", "2d", "1/3", "2/3", 0.5], ["O", "3f", 0.773, 0, 0], ["O", "3g", 0.727, 0, 0.5], ["O", "6i", 0.181, 0, 0.264], ["O", "12l", 0.183, 0.694, 0.216]]}}, "values": {"formation_energy_eV_per_atom": -3.105, "energy_above_hull_meV_per_atom": 0, "cohesive_energy_eV_per_atom": 6.62, "band_gap_eV": 2.92, "gap_is_direct": true, "least_direct_gap_eV": 2.92, "density_g_per_cm3": 4.55, "volume_Å3_per_atom": 14.03, "magnetic_order": "none", "dimensions_of_bonding": 3, "is_polar": false, "nearest_neighbours_Å": {"Si–O": 1.6, "Nb–O": 1.92, "Ba–O": 2.88}, "neighbours": {"Ba": "12 O at 2.88 to 3.13 Å [1 more O at 3.41 Å]", "Nb": "6 O at 1.92 to 2.05 Å [NbO₆ octahedron, angles 83 to 96°]", "Si": "4 O (1 at 1.60 and 3 at 1.62 Å) [SiO₄ tetrahedron]", "O1": "2 Si at 1.60 Å (180° apart)", "O2": "2 Nb at 1.98 Å (173° apart) and 2 Ba at 3.13 Å", "O3": "2 Nb at 1.92 Å (155° apart)", "O4": "2 Nb at 1.94 Å (148° apart) and 1 Ba at 2.89 Å", "O5": "1 Si at 1.62 Å, 1 Nb at 2.05 Å (Si–O–Nb 148°) and 2 Ba at 2.88 and 2.95 Å"}, "shortest_distances_of_other_pairs_Å": {"Si–Si": 3.2, "Nb–Si": 3.54, "Ba–Si": 3.57, "Ba–Nb": 3.71, "Nb–Nb": 3.73}, "lowest_mixture_of_other_formulas": [{"formula": "BaNb2O6", "space_group": "P2_1/c", "share_of_atoms": 0.692, "formation_energy_eV_per_atom": -3.121, "structure_is_from": "the Materials Project"}, {"formula": "SiO2", "space_group": "P3_221", "share_of_atoms": 0.308, "formation_energy_eV_per_atom": -3.021, "structure_is_from": "the Materials Project"}], "energy_above_that_mixture_meV_per_atom": -14}, "measured": ["Measured at an unlisted temperature: a = 8.981 Å and c = 7.840 Å (Choisnet et al., Materials Research Bulletin, 1976; COD 1001720). The relaxed volume is 0.1% smaller. In the measured cell, the relaxed fractional coordinates put every atom within 0.11 Å of its measured place.", "Measured: volume 14.19 Å³/atom (diffraction).", "Measured: volume 14.04 Å³/atom (diffraction)."], "notes_on_the_results": {"notes": ["A learned potential took the relaxation's first steps, and DFT finished it. Its relaxation looked for no distortion of lower symmetry, except any that an order of spins or orbitals brings. A separate calculation of its harmonic phonons, in the same method, gave an imaginary mode. That may mean that the crystal would distort at 0 K. These values are for the structure as given.", "Through its 12 O, Ba shares faces with 4 Nb, edges with 4 Ba, 2 Nb and 4 Si, and corners with 2 Ba. Through its 6 O, Nb shares faces with 2 Ba, an edge with 1 Ba, and corners with 4 Nb (Nb–O–Nb 148 to 173°) and 2 Si. Through its 4 O, Si shares edges with 3 Ba, and corners with 3 Nb and 1 Si (Si–O–Si 180°).", "The relaxed crystal is itself among the listed phases, one from the Materials Project, and the Materials Project or the COD lists a sample in its space group.", "No moments survive from a start with parallel spins.", "The band gap is direct, at Γ. The valence bands are as high at M, to within 0.01 eV."]}, "run_times": {"relaxation_and_ground_state": ["The learned potential PET-MAD, first guess at the structure, which DFT may not use (39 atoms): 12 s on 4 vCPUs (AMD EPYC).", "r²SCAN single point (39 atoms, 3×3×3 k-mesh, spin-polarised): 49 s on 4 vCPUs (AMD EPYC).", "r²SCAN single point (39 atoms, 80 k-points): 21 s on 16 vCPUs (AMD EPYC).", "r²SCAN relaxation (39 atoms, 3×3×3 k-mesh, 5 steps): 18 s on 16 vCPUs (AMD EPYC).", "r²SCAN single point with band energies, 2 runs (39 atoms, 3×3×3 k-mesh): 21 s (bands at 18 k-points) and 30 s (bands at 40 k-points) on 16 vCPUs (AMD EPYC).", "Together these used 28 vCPU-minutes."]}}